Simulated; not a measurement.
{"step": "Al(N(CH3)2)2(Me-amd)* → Al(N(CH3)2)2* + Me-amd*", "abbreviations": {"Me-amd": "N,N'-dimethylacetamidinate, C4H9N2"}, "face": "θ-CuAl₂(001)", "about": "Part of a network of reactions for the thermal atomic layer deposition of CuAl2 on itself. The slab was cut from the crystal at rev-vdW-DF2's lattice (a = 6.044, c = 4.870 Å), and is 7.1 Å thick, with its lowest 55% of atoms held and Al outermost. In rev-vdW-DF2 it had the lowest surface energy of 29 endings of 9 low-index faces that aren't polar, each in its smallest cell, at chemical potentials midway between those of the film's equilibria with its two neighbouring solids. In rev-vdW-DF2's tests of this slab with Cl, CO and an adatom, a finer k-mesh than the energies' moved an energy of adsorption by up to 0.07 eV (5.8%), a wider cell (where the site was the same) by 0.02 eV (1.8%), and more held layers by 0.10 eV (8.0%), where the percentages are of those energies' mean size. The film is taken to be this form of the crystal, though it may grow in another, or be amorphous.", "method": "Plane-wave PAW DFT in our DFT code. rev-vdW-DF2 made the structures and vibrations, from starts that learned potentials proposed, and r²SCAN+rVV10, optB88-vdW and RPBE are single points on those structures. optB88-vdW is close kin to rev-vdW-DF2, so their agreement shows little, and RPBE has no dispersion, so it binds large fragments too weakly. A star marks what is adsorbed. Each fragment is alone in its cell on a clean face, where a film that grows is crowded and rough. Energies are electronic, with no zero-point energy unless they say so. The slab is Al80Cu30, with its lowest 60 atoms held, in a cell of 1.83 nm² by 25 Å, with a dipole correction. Its k-mesh is 2×2 shifted for structures and 3×3 for energies, which are extrapolated from a Gaussian smearing of 0.2 eV. Each energy had a search for lower electronic states. rev-vdW-DF2's also tested for a magnet, and the other methods have spin only where it found one. Wavenumbers are with the slab held still, so by the reduced mass the stretch of a bond to one of its atoms is too low, by up to about half where that atom is much the lighter. Reactants and products are each at their lowest found, and apart, from runs that aren't among those timed here. Free molecules and solids were relaxed in rev-vdW-DF2 too, in cells and meshes of their own, and each method has one cutoff for them and the slab. Atoms count as bonded within 1.22 times the sum of their covalent radii plus 0.1 Å, and hollows of different stacking aren't told apart.", "search": "The learned potential PET-MAD began 32 scans, and refined the lowest, which it also tried at 24 other places. Another learned potential climbed from 32 copies of the lowest tops. DFT tried 3 of the lowest paths, and a lower one may exist. Moves between sites and conformers are taken to be faster than the step. One calculator jumped between all these structures, which is the likely cause of any warning on its trajectory's energy.", "known_errors": ["Against 15 barriers of small molecules on Ru, Rh, Ir and NiAl, derived from measurements (three are those of functionals that match molecular beams, one of them RPBE), the mean absolute error was 0.41 eV (46% of the mean size) in rev-vdW-DF2, 0.50 (55%) in r²SCAN+rVV10, 0.35 (39%) in optB88-vdW and 0.16 (18%) in RPBE. On average rev-vdW-DF2 put the 7 from the gas 0.56 eV (77%) too low, the 5 splittings on the surface 0.29 eV (31%) too low and the 3 recombinations 0.28 eV (22%) too high. In rev-vdW-DF2, 29 differences between them of over 0.2 eV (0.87 on average) were 58% off, and 86% had the right sign. So rev-vdW-DF2 missed our pass mark (0.2 eV and 25%, with differences under 50% off and 85% right in sign). RPBE met it. Trends between faces are barely tested. No measured case had a halogen, a precursor or a large ligand, or was on Mo or a silicide.", "In all 26 whole reactions that were checked against tabulated enthalpies (of metal halides, carbonyls and RuO₄), all four methods put the way from the gaseous precursor to the film too far uphill, by a mean 1.6 to 1.9 eV a molecule (47% to 57% of the mean size). Their spread doesn't show this error, and how it's shared among the steps is unknown.", "A random 162 steps were searched again on PET-MAD alone, about three times as hard and from another seed. In rev-vdW-DF2 its top was over 0.1 eV lower (about 14% of a typical barrier) in 24, and that much higher in 11. Only 10 of the lower ones were converged saddles that lead to the products, and those were at most 0.5 eV lower.", "As a test of the program alone, VASP made r²SCAN+rVV10 single points on the same structures for 1099 steps of smaller fragments without spin. Its barriers differed from our DFT code's by a mean 0.004 eV (0.6% of their mean size), and by at most 0.03."], "outcome": "The top is a saddle that was converged on DFT's forces, with a negative curvature along its mode. DFT relaxations from its two sides gave the structures before and after it. Those could stop at 0.05 eV/Å, so either may be a shelf and no true minimum.", "top_above_the_reactants_eV": {"rev-vdW-DF2": 0.72, "r²SCAN+rVV10": 0.92, "optB88-vdW": 0.69, "RPBE": 0.1, "range": "0.82 eV, 135% of their mean size (0.23 eV without RPBE)"}, "top_above_the_free_molecule_eV": {"rev-vdW-DF2": -1.85, "r²SCAN+rVV10": -1.96, "optB88-vdW": -1.99, "RPBE": 0.03, "range": "2.02 eV, 139% of their mean size (0.14 eV without RPBE)", "signs": "too near zero to tell"}, "reaction_energy_eV": {"rev-vdW-DF2": -0.27, "r²SCAN+rVV10": -0.03, "optB88-vdW": -0.32, "RPBE": -1.03, "range": "1.00 eV, 242% of their mean size (0.29 eV without RPBE)", "signs": "too near zero to tell"}, "rates": {"about": "By transition-state theory, at kT/h over the highest in free energy of the top and the two sides, with no tunnelling, diffusion or count of equivalent paths. Where two fragments meet, a constant is per site, and is to be multiplied by both coverages. The adsorbate's atoms vibrate harmonically on a rigid slab, with imaginary modes and those under 50 cm⁻¹ raised to that, which understates the entropy of what is loosely bound.", "°C": [200, 300, 400], "forward": {"rev-vdW-DF2_zero_point_change_to_the_top_eV": 0.01, "rev-vdW-DF2_prefactor_over_the_top_at_300_°C_per_s": "6.0e+14", "log10_rate_constant_per_s": {"rev-vdW-DF2": [6.9, 8.4, 9.4], "r²SCAN+rVV10": [4.9, 6.7, 7.9], "optB88-vdW": [7.2, 8.6, 9.6], "RPBE": [13.0, 13.1, 13.1], "range": [8.1, 6.4, 5.2], "range_without_RPBE": [2.3, 1.9, 1.7]}}, "backward": {"rev-vdW-DF2_zero_point_change_to_the_top_eV": -0.01, "rev-vdW-DF2_prefactor_over_the_top_at_300_°C_per_s": "1.1e+13", "log10_rate_constant_per_s": {"rev-vdW-DF2": [2.7, 4.5, 5.8], "r²SCAN+rVV10": [3.1, 4.9, 6.1], "optB88-vdW": [2.4, 4.3, 5.6], "RPBE": [0.6, 2.5, 3.8], "range": [2.5, 2.4, 2.3], "range_without_RPBE": [0.7, 0.6, 0.5]}}, "from_the_gas": {"about": "Of an ideal gas that is trapped at every collision, and then either leaves or takes this step, on 15 sites a nm².", "collisions_per_site_and_s_at_10_Pa": [5700.0, 5200.0, 4800.0], "log10_chance_per_collision": {"rev-vdW-DF2": [0.0, 0.0, 0.0], "r²SCAN+rVV10": [0.0, 0.0, 0.0], "optB88-vdW": [0.0, 0.0, 0.0], "RPBE": [-10.6, -10.5, -10.5], "range": [10.6, 10.5, 10.5], "range_without_RPBE": [0.0, 0.0, 0.0]}}}, "in_rev-vdW-DF2": {"apart": {"Al(N(CH3)2)2(Me-amd)*": "Al to 3 Al and 1 Cu; N to 1 Al (×2); C to 1 Al; N to 2 Al", "Al(N(CH3)2)2*": "Al to 4 Al; N to 1 Al (×2)", "Me-amd*": "N to 1 Al (×2)"}, "along_the_path": {"before": {"eV_against_the_top_on_the_structures_mesh": -0.2, "parting_Al1–N24_Å": 2.08, "bonded": "Al to 3 Al; N to 1 Al (×3)"}, "top": {"eV_against_the_top_on_the_structures_mesh": 0.0, "parting_Al1–N24_Å": 2.91, "bonded": "Al to 2 Al; N to 1 Al (×3)"}, "after": {"eV_against_the_top_on_the_structures_mesh": -0.38, "parting_Al1–N24_Å": 4.17, "bonded": "Al to 3 Al; N to 1 Al (×3)"}}, "at_the_top": {"bonds_to_the_slab_Å": {"Al1–Al(s)": [2.57, 2.83], "N6–Al(s)": [2.04], "N24–Al(s)": [1.99], "N30–Al(s)": [1.99]}, "own_bonds_Å": {"Al1–N6": 1.94, "C2–N6": 1.48, "N6–C7": 1.48, "Al1–N15": 1.8, "C11–N15": 1.45, "N15–C16": 1.46, "C20–N24": 1.48, "N24–C25": 1.36, "C25–C26": 1.51, "C25–N30": 1.34, "N30–C31": 1.47}, "bader_charge_e": -1.61, "bader_charges_e": {"Al1": 1.1, "C2": 0.28, "N6": -1.53, "C7": 0.29, "C11": 0.36, "N15": -1.4, "C16": 0.34, "C20": 0.28, "N24": -1.36, "C25": 0.98, "C26": 0.01, "N30": -1.34, "C31": 0.31}, "work_function_eV": {"clean": 4.06, "with_it": 3.07}, "largest_move_of_a_slab_atom_Å": 0.75, "wavenumbers_cm-1": "68i 50 60 68 81 86 94 101 107 115 148 168 190 197 202 210 214 216 225 239 239 247 254 260 283 300 322 363 366 375 447 460 518 524 574 612 631 811 881 949 968 998 1012 1015 1050 1073 1075 1077 1080 1088 1099 1113 1123 1133 1139 1155 1202 1253 1331 1355 1369 1383 1392 1401 1409 1411 1413 1416 1420 1423 1424 1433 1435 1436 1441 1448 1449 1450 1467 1467 1489 2836 2846 2873 2888 2890 2897 2900 2902 2939 2947 2953 2960 2969 2975 2977 2988 3002 3003 3026 3044 3068", "structure_Å": "Al1 0.00 0.00 2.24; C2 -2.65 -0.74 2.88; H3 -3.72 -0.63 2.66; H4 -2.52 -0.82 3.98; H5 -2.30 -1.68 2.42; N6 -1.89 0.42 2.35; C7 -2.36 1.64 3.04; H8 -2.08 1.63 4.11; H9 -3.46 1.70 2.98; H10 -1.94 2.54 2.57; C11 0.16 -0.33 5.14; H12 0.84 0.29 5.77; H13 -0.82 0.17 5.11; H14 0.03 -1.29 5.68; N15 0.70 -0.53 3.81; C16 2.01 -1.16 3.85; H17 2.75 -0.55 4.41; H18 1.96 -2.15 4.33; H19 2.41 -1.30 2.83; C20 2.08 2.30 2.84; H21 2.80 3.13 2.97; H22 2.54 1.57 2.16; H23 1.92 1.81 3.80; N24 0.83 2.79 2.21; C25 0.16 3.75 2.90; C26 0.42 3.88 4.39; H27 -0.42 4.32 4.91; H28 1.30 4.52 4.56; H29 0.63 2.90 4.83; N30 -0.68 4.59 2.30; C31 -1.34 5.61 3.13; H32 -2.08 5.17 3.83; H33 -1.90 6.29 2.47; H34 -0.62 6.21 3.70; Al(s) -1.98 0.60 0.32; Al(s) 1.01 -0.33 -0.10; Al(s) 0.84 2.75 0.23; Al(s) -1.15 4.82 0.38"}}, "notes": ["Whatever has over nine atoms other than H is in a wider cell than the rest. Each energy is taken against its own cell's clean slab.", "No barrier was sought between the gas and its adsorbed state."], "run_times": ["a search for a fragment's poses with the learned potential PET-MAD (144 atoms): 1,141 s on 16 vCPUs (AMD EPYC).", "a search for a step's saddles with the learned potential PET-MAD (144 atoms): 2,916 s on 16 vCPUs (Intel Xeon).", "rev-vdW-DF2 search for a saddle and its ends in our DFT code, with the learned potential PET-MAD choosing the steps, 2 runs (144 atoms): 215 to 1,022 s each on 16 vCPUs (AMD EPYC).", "rev-vdW-DF2 relaxation of a slab in our DFT code (110 atoms): 31 s on 16 vCPUs (AMD EPYC).", "rev-vdW-DF2 single point on a slab in our DFT code, with a search for lower electronic states, 3 runs (110 to 144 atoms): 31 to 441 s each on 16 vCPUs (AMD EPYC, Intel Xeon).", "r²SCAN+rVV10 single point on a slab in our DFT code, with a search for lower electronic states, 2 runs (110 to 144 atoms): 165 to 509 s each on 16 vCPUs (AMD EPYC, Intel Xeon).", "optB88-vdW single point on a slab in our DFT code, with a search for lower electronic states, 2 runs (110 to 144 atoms): 66 to 92 s each on 16 vCPUs (AMD EPYC).", "RPBE single point on a slab in our DFT code, with a search for lower electronic states, 2 runs (110 to 144 atoms): 41 to 130 s each on 16 vCPUs (AMD EPYC, Intel Xeon).", "searches for saddles and their ends with a learned potential, and not DFT (144 atoms): 41 s on one shared H100.", "rev-vdW-DF2 force constants of an adsorbate by finite differences in our DFT code, 6 runs (144 atoms): 763 to 2,455 s each on 16 vCPUs (AMD EPYC, Intel Xeon)."]}